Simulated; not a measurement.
{"formula": "C12H18Fe3N4O18", "space_group": "P-1", "property": "effective masses", "method": {"name": "r²SCAN+U+rVV10 without spin–orbit coupling or phonons, as the bare bands' conductivity masses, averaged over each edge's carriers at 300 K", "program": "The DFT code and BoltzTraP2 26.3.1"}, "notes": ["A carrier's mass is the harmonic mean over directions.", "The distance to the next band is the least at one k-point, among the states within 0.1 eV of the edge.", "A density-of-states mass is that of one band with both spins which would hold as many carriers.", "The moments are held in their order, which a real crystal may have lost at 300 K. Another order, even of nearly the same energy, can halve or double a heavy mass.", "Values are capped at 50 mₑ. A heavier mass is only rough, and the interpolation's noise can make it far too light.", "These masses can depend strongly on the U, and with the same U two codes differed by a quarter in one of our tests. Real carriers in such a crystal may hop as small polarons, which are left out.", "Coordinates of k are in the reciprocal axes of the conventional cell.", "The remaining notes are on the crystal's structure and ground state.", "In our tests on oxides, the gap in r²SCAN with a U missed measured ones by 0.5 eV on average, and was about as often too wide as too narrow.", "r²SCAN+U+rVV10 can choose the wrong magnetic order, or give one to a crystal that really has none."], "caution": "Some of these results are doubtful; see the notes after them.", "values": {"electron_mass_mₑ": 5.2, "electron_masses_by_direction_mₑ": {"at 15° from [10−1]": 2.8, "at 14° from [101]": 5.6, "at 12° from b": 20}, "electron_density_of_states_mass_mₑ": 4.3, "effective_density_of_conduction_states_at_300_K_per_cm3": 2.2e+20, "conduction_bottom_at": "zone-boundary point k = (0, 0, 0.5)", "distance_to_the_next_conduction_band_of_its_spin_eV": 0.16, "distance_to_the_conduction_bottom_of_the_other_spin_eV": 0.01, "hole_mass_mₑ": 6.8, "hole_masses_by_direction_mₑ": {"along c": 2.3, "at 15° from the normal to the bc plane": "over 50", "at 2° from the normal to the ac plane": "over 50"}, "hole_density_of_states_mass_mₑ": 11, "effective_density_of_valence_states_at_300_K_per_cm3": 9.2e+20, "valence_top_at": "zone-boundary point k = (0.5, 0.5, −0.5)", "distance_to_the_next_valence_band_of_its_spin_eV": 0.0, "distance_to_the_valence_top_of_the_other_spin_eV": 0.27}, "structure": {"cell": {"a": 7.266, "b": 8.846, "c": 9.176, "alpha": 109.98, "beta": 109.73, "gamma": 97.98}, "sites": [["N", "2i", 0.1012, 0.1803, 0.2606], ["N", "2i", 0.1079, 0.2705, 0.5383], ["H", "2i", 0.2534, 0.6933, 0.2465], ["H", "2i", 0.3001, 0.8363, 0.4218], ["H", "2i", 0.2968, 0.8629, 0.9569], ["H", "2i", 0.3238, 0.5952, 0.4803], ["H", "2i", 0.3745, 0.9787, 0.1552], ["H", "2i", 0.3742, 0.8261, 0.681], ["H", "2i", 0.3297, -0.0147, 0.6646], ["H", "2i", 0.4776, 0.2646, 0.9767], ["H", "2i", 0.4727, 0.6406, 0.126], ["Fe", "1a", 0, 0, 0], ["Fe", "2i", 0.103, 0.2453, 0.7669], ["C", "2i", 0.0499, 0.1481, 0.3788], ["C", "2i", 0.196, 0.3374, 0.2973], ["C", "2i", 0.2009, 0.427, 0.5715], ["C", "2i", 0.2278, 0.3685, 0.1546], ["C", "2i", 0.2403, 0.556, 0.7453], ["C", "2i", 0.2501, 0.4686, 0.4541], ["O", "2i", 0.0621, 0.9951, 0.6619], ["O", "2i", 0.1336, 0.2477, 0.0078], ["O", "2i", 0.1819, 0.5036, 0.8383], ["O", "2i", 0.2155, 0.7931, 0.2989], ["O", "2i", 0.2828, 0.9603, 0.0399], ["O", "2i", 0.3269, 0.7074, 0.788], ["O", "2i", 0.3385, 0.508, 0.1898], ["O", "2i", 0.4147, 0.9117, 0.6432], ["O", "2i", 0.429, 0.265, 0.8646]], "relaxed_in": "r²SCAN+U+rVV10 (U = 2.5 eV on Fe)", "starting_structure": "a measured one from the Crystallography Open Database"}, "ground_state": {"method": "r²SCAN+U+rVV10", "program": "dft", "energy_above_hull_meV_per_atom": 109, "magnetic_order": "ferrimagnetic", "kind_of_order_is_decided_in_this_method": false}, "notes_on_the_results": {"notes": ["Holes, whose edge lies at the zone-boundary point k = (0.5, 0.5, −0.5): 2.28 mₑ along c, 320 at 15° from the normal to the bc plane and 3000 at 2° from the normal to the ac plane, with a harmonic mean of 6.78. Their density-of-states mass, that of one band with both spins which would hold as many carriers as all their valleys do, is 11.0 mₑ. At the edge's own wavevector, the next band of its spin lies 0.01 eV lower. Among the states within 0.1 eV of the edge, that vertical distance falls to zero. The other spin's edge lies about 0.27 eV lower.", "HSE06 puts the valence top at zone-boundary point k = (0.5, 0, −0.5), so the holes' masses may differ from these.", "The remaining notes are on the crystal's structure and ground state.", "Its volume ends 5% smaller than in the measured structure from which it began. The calculation leaves out thermal and zero-point expansion.", "The magnetic order is undecided, since the lowest states are too close to rank with confidence."], "on_the_method": {"known_error": "We have no test on magnets or on bands as narrow as its electrons' and holes', whose masses depend strongly on the functional and the U, and whose real carriers often hop as small polarons."}}, "run_times": {"this_property": ["r²SCAN+U+rVV10 single point with band energies, 6 runs (55 atoms, 80 k-points, spin-polarised): from 56 s (bands at 1 k-point) to 2.9 min (bands at 320 k-points) on 16 vCPUs (AMD EPYC), summing to 12 min.", "BoltzTraP2, band interpolation and Boltzmann transport (55 atoms, 7 bands, 369 irreducible k-points): 5 s on 4 vCPUs (Intel Xeon).", "Together these used 3.2 vCPU-hours."]}}